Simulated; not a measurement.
{"step": "Al(CH3CH(CH2)CH3)3Cl* + RuCl(CO)3* → Al(CH3CH(CH2)CH3)2Cl* + Ru(CH3CH(CH2)CH3)Cl(CO)3*", "abbreviations": {"CH3CH(CH2)CH3": "isobutyl, C4H9"}, "face": "RuAl(110)", "about": "Part of a network of reactions for the thermal atomic layer deposition of RuAl on itself. The slab was cut from the crystal at rev-vdW-DF2's lattice (a = 2.993 Å), and is 6.3 Å thick, with its lowest 50% of atoms held and Al and Ru outermost. In rev-vdW-DF2 its surface energy is 42% above that of the lowest face that was tried, (100), at chemical potentials midway between those of the film's equilibria with its two neighbouring solids. In rev-vdW-DF2's tests of this slab with Cl, CO and an adatom, a finer k-mesh than the energies' moved an energy of adsorption by up to 0.007 eV (0.4%), a wider cell (where the site was the same) by 0.01 eV (0.6%), and more held layers by 0.05 eV (2.7%), where the percentages are of those energies' mean size. The clean slab has no moment in rev-vdW-DF2, but r²SCAN+rVV10 has a magnetic state that is 1 meV an atom lower, which isn't used.", "method": "Plane-wave PAW DFT in our DFT code. rev-vdW-DF2 made the structures and vibrations, from starts that learned potentials proposed, and r²SCAN+rVV10, optB88-vdW and RPBE are single points on those structures. optB88-vdW is close kin to rev-vdW-DF2, so their agreement shows little, and RPBE has no dispersion, so it binds large fragments too weakly. A star marks what is adsorbed. Each fragment is alone in its cell on a clean face, where a film that grows is crowded and rough. Energies are electronic, with no zero-point energy unless they say so. The slab is Al56Ru56, with its lowest 56 atoms held, in a cell of 1.77 nm² by 27.5 Å, with a dipole correction. Its k-mesh is 2×2 shifted for structures and 3×3 shifted for energies, which are extrapolated from a Gaussian smearing of 0.2 eV. Each energy had a search for lower electronic states. rev-vdW-DF2's also tested for a magnet, and the other methods have spin only where it found one. Wavenumbers are with the slab held still, so by the reduced mass the stretch of a bond to one of its atoms is too low, by up to about half where that atom is much the lighter. Reactants and products are each at their lowest found, and apart, from runs that aren't among those timed here. Atoms count as bonded within 1.22 times the sum of their covalent radii plus 0.1 Å, and hollows of different stacking aren't told apart.", "search": "The learned potential PET-MAD began 18 scans and 40 guesses with the bonds half made, and refined the lowest, which it also tried at 24 other places. Another learned potential climbed from 32 copies of the lowest tops. DFT tried 2 of the lowest paths, and a lower one may exist. Moves between sites and conformers are taken to be faster than the step. One calculator jumped between all these structures, which is the likely cause of any warning on its trajectory's energy.", "known_errors": ["Against 15 barriers of small molecules on Ru, Rh, Ir and NiAl, derived from measurements (three are those of functionals that match molecular beams, one of them RPBE), the mean absolute error was 0.41 eV (46% of the mean size) in rev-vdW-DF2, 0.50 (55%) in r²SCAN+rVV10, 0.35 (39%) in optB88-vdW and 0.16 (18%) in RPBE. On average rev-vdW-DF2 put the 7 from the gas 0.56 eV (77%) too low, the 5 splittings on the surface 0.29 eV (31%) too low and the 3 recombinations 0.28 eV (22%) too high. In rev-vdW-DF2, 29 differences between them of over 0.2 eV (0.87 on average) were 58% off, and 86% had the right sign. So rev-vdW-DF2 missed our pass mark (0.2 eV and 25%, with differences under 50% off and 85% right in sign). RPBE met it. Trends between faces are barely tested. No measured case had a halogen, a precursor or a large ligand, or was on Mo or a silicide.", "In all 26 whole reactions that were checked against tabulated enthalpies (of metal halides, carbonyls and RuO₄), all four methods put the way from the gaseous precursor to the film too far uphill, by a mean 1.6 to 1.9 eV a molecule (47% to 57% of the mean size). Their spread doesn't show this error, and how it's shared among the steps is unknown.", "A random 162 steps were searched again on PET-MAD alone, about three times as hard and from another seed. In rev-vdW-DF2 its top was over 0.1 eV lower (about 14% of a typical barrier) in 24, and that much higher in 11. Only 10 of the lower ones were converged saddles that lead to the products, and those were at most 0.5 eV lower.", "As a test of the program alone, VASP made r²SCAN+rVV10 single points on the same structures for 1099 steps of smaller fragments without spin. Its barriers differed from our DFT code's by a mean 0.004 eV (0.6% of their mean size), and by at most 0.03."], "outcome": "The top is a saddle that was converged on DFT's forces, with a negative curvature along its mode. DFT relaxations from its two sides gave the structures before and after it. Those could stop at 0.05 eV/Å, so either may be a shelf and no true minimum.", "top_above_the_reactants_eV": {"rev-vdW-DF2": 1.93, "r²SCAN+rVV10": 2.17, "optB88-vdW": 1.78, "RPBE": 1.58, "range": "0.59 eV, 32% of their mean size (0.39 eV without RPBE)"}, "reaction_energy_eV": {"rev-vdW-DF2": -1.08, "r²SCAN+rVV10": -1.21, "optB88-vdW": -0.93, "RPBE": -1.04, "range": "0.28 eV, 26% of their mean size (0.28 eV without RPBE)", "signs": "agree"}, "rates": {"about": "By transition-state theory, at kT/h over the highest in free energy of the top and the two sides, with no tunnelling, diffusion or count of equivalent paths. Where two fragments meet, a constant is per site, and is to be multiplied by both coverages. The adsorbate's atoms vibrate harmonically on a rigid slab, with imaginary modes and those under 50 cm⁻¹ raised to that, which understates the entropy of what is loosely bound.", "°C": [200, 300, 400], "forward": {"rev-vdW-DF2_zero_point_change_to_the_top_eV": 0.1, "rev-vdW-DF2_prefactor_over_the_top_at_300_°C_per_s": "8.4e+13", "log10_rate_constant_per_s": {"rev-vdW-DF2": [-7.8, -3.9, -1.2], "r²SCAN+rVV10": [-10.3, -6.0, -3.0], "optB88-vdW": [-6.2, -2.6, -0.1], "RPBE": [-4.0, -0.8, 1.4], "range": [6.3, 5.2, 4.4], "range_without_RPBE": [4.1, 3.4, 2.9]}}, "backward": {"rev-vdW-DF2_zero_point_change_to_the_top_eV": 0.02, "rev-vdW-DF2_prefactor_over_the_top_at_300_°C_per_s": "1.7e+14", "log10_rate_constant_per_s": {"rev-vdW-DF2": [-18.2, -12.5, -8.4], "r²SCAN+rVV10": [-22.1, -15.7, -11.2], "optB88-vdW": [-15.0, -9.9, -6.2], "RPBE": [-14.0, -9.0, -5.5], "range": [8.1, 6.7, 5.7], "range_without_RPBE": [7.1, 5.8, 5.0]}}}, "in_rev-vdW-DF2": {"apart": {"Al(CH3CH(CH2)CH3)3Cl*": "Cl to 1 Ru", "RuCl(CO)3*": "Ru to 2 Al and 2 Ru; C to 1 Al and 2 Ru (×3); O to 1 Ru (×2); Cl to 2 Ru", "Al(CH3CH(CH2)CH3)2Cl*": "Al to 1 Al and 2 Ru; C to 1 Ru; H to 1 Ru; Cl to 1 Ru", "Ru(CH3CH(CH2)CH3)Cl(CO)3*": "Ru to 2 Al and 2 Ru; C to 1 Al and 2 Ru (×3); O to 1 Ru (×2); Cl to 2 Ru"}, "along_the_path": {"before": {"eV_against_the_top_on_the_structures_mesh": -0.91, "parting_Al1–C28_Å": 2.06, "forming_C28–Ru42_Å": 4.0, "bonded": "Cl to 1 Ru; Ru to 2 Al and 2 Ru; C to 1 Al and 2 Ru (×2); O to 1 Ru (×2); Cl to 2 Ru"}, "top": {"eV_against_the_top_on_the_structures_mesh": 0.0, "parting_Al1–C28_Å": 2.44, "forming_C28–Ru42_Å": 2.54, "bonded": "Cl to 1 Ru; Ru to 2 Al and 2 Ru; C to 1 Al and 2 Ru (×2); O to 1 Ru (×2); Cl to 2 Ru"}, "after": {"eV_against_the_top_on_the_structures_mesh": -0.39, "parting_Al1–C28_Å": 4.11, "forming_C28–Ru42_Å": 2.23, "bonded": "Cl to 1 Ru; Ru to 2 Al and 2 Ru; C to 1 Al and 2 Ru (×2); O to 1 Ru (×2); Cl to 2 Ru"}}, "at_the_top": {"bonds_to_the_slab_Å": {"Cl41–Ru(s)": [2.44], "Ru42–Al(s)": [2.64, 2.75], "Ru42–Ru(s)": [2.78, 2.98], "C43–Ru(s)": [2.09, 2.17], "C43–Al(s)": [2.36], "O44–Ru(s)": [2.25], "C45–Ru(s)": [2.1, 2.17], "C45–Al(s)": [2.25], "O46–Ru(s)": [2.25], "Cl49–Ru(s)": [2.45, 2.54]}, "own_bonds_Å": {"Al1–C2": 1.99, "C2–C5": 1.55, "C5–C7": 1.53, "C5–C11": 1.53, "Al1–C15": 2.01, "C15–C18": 1.55, "C18–C20": 1.53, "C18–C24": 1.53, "Al1–C28": 2.44, "C28–C31": 1.54, "C31–C33": 1.53, "C31–C37": 1.54, "Al1–Cl41": 2.31, "Ru42–C43": 2.03, "C43–O44": 1.25, "Ru42–C45": 2.1, "C45–O46": 1.25, "Ru42–C47": 1.89, "C47–O48": 1.15, "Ru42–Cl49": 2.59}, "bader_charge_e": -2.17, "bader_charges_e": {"Al1": 2.18, "C2": -0.66, "C5": 0.08, "C7": 0.03, "C11": 0.01, "C15": -0.66, "C18": 0.09, "C20": 0.02, "C24": 0.01, "C28": -0.53, "C31": 0.09, "C33": 0.02, "C37": 0.02, "Cl41": -0.73, "Ru42": 0.36, "C43": 0.29, "O44": -1.07, "C45": 0.24, "O46": -1.05, "C47": 0.96, "O48": -1.1, "Cl49": -0.49}, "work_function_eV": {"clean": 4.91, "with_it": 4.81}, "d_band_centre_of_the_bonded_atoms_when_clean_eV": -0.83, "largest_move_of_a_slab_atom_Å": 0.2, "wavenumbers_cm-1": "312i 29 36 36 47 60 67 69 72 80 86 92 98 105 107 111 118 127 136 141 145 150 154 158 165 175 185 205 210 216 220 222 223 245 249 267 274 287 291 305 326 342 342 346 357 365 366 373 374 402 411 418 439 450 459 480 504 544 565 585 593 614 662 777 784 801 806 872 886 894 908 919 926 934 939 944 948 1001 1013 1030 1051 1085 1128 1151 1154 1156 1162 1164 1167 1202 1281 1294 1295 1298 1313 1316 1319 1334 1345 1350 1353 1360 1369 1378 1390 1394 1415 1426 1431 1432 1434 1437 1440 1441 1449 1451 1452 1456 1456 1981 2582 2866 2878 2886 2889 2908 2914 2916 2921 2927 2935 2940 2948 2949 2974 2979 2981 2987 2994 2996 3004 3009 3010 3017 3026 3039 3057", "structure_Å": "Al1 0.00 0.00 4.19; C2 1.53 -1.11 4.80; H3 2.24 -0.43 5.31; H4 1.15 -1.77 5.60; C5 2.28 -1.97 3.75; H6 1.58 -2.21 2.93; C7 2.77 -3.30 4.33; H8 3.28 -3.91 3.56; H9 3.48 -3.12 5.15; H10 1.93 -3.89 4.72; C11 3.45 -1.22 3.11; H12 3.19 -0.21 2.80; H13 4.33 -1.17 3.78; H14 3.81 -1.80 2.21; C15 -0.73 1.43 5.40; H16 -1.71 1.11 5.77; H17 -0.05 1.32 6.27; C18 -0.82 2.93 5.05; H19 -1.35 3.42 5.90; C20 0.54 3.62 4.95; H21 1.13 3.24 4.10; H22 0.42 4.70 4.81; H23 1.14 3.46 5.86; C24 -1.68 3.21 3.81; H25 -1.22 2.76 2.91; H26 -1.77 4.29 3.62; H27 -2.69 2.80 3.91; C28 -1.62 -1.65 3.43; H29 -1.68 -1.07 2.49; H30 -0.70 -2.22 3.64; C31 -2.76 -1.57 4.45; H32 -3.44 -2.43 4.30; C33 -3.63 -0.34 4.22; H34 -4.05 -0.35 3.20; H35 -4.47 -0.32 4.93; H36 -3.07 0.60 4.33; C37 -2.26 -1.72 5.90; H38 -1.71 -2.66 6.03; H39 -3.12 -1.74 6.59; H40 -1.60 -0.90 6.21; Cl41 1.00 1.18 2.47; Ru42 -2.23 -3.72 2.09; C43 -0.30 -4.10 1.55; O44 0.75 -4.12 2.22; C45 -2.72 -5.69 1.52; O46 -3.15 -6.61 2.23; C47 -1.84 -4.53 3.75; O48 -1.54 -5.04 4.75; Cl49 -4.70 -2.95 2.11; Ru(s) 1.21 1.50 0.06; Al(s) -1.18 -2.64 -0.08; Al(s) -3.65 -4.49 -0.15; Ru(s) -1.15 -5.41 0.16; Ru(s) -3.64 -1.95 0.15; Ru(s) 1.22 -3.68 0.07; Ru(s) -3.57 -7.06 0.07; Ru(s) -6.06 -3.61 0.07"}}, "notes": ["Whatever has over nine atoms other than H is in a wider cell than the rest. Each energy is taken against its own cell's clean slab."], "doubts": ["Some of these results are doubtful; see the notes after them."], "notes_on_the_results": {"doubts": ["Ru(CH3CH(CH2)CH3)Cl(CO)3* has a ligand that touches its Ru only by another atom than the usual C, which is 2.55 Å away."]}, "run_times": ["a search for a fragment's poses with the learned potential PET-MAD (153 atoms): 2,086 s on 16 vCPUs (AMD EPYC).", "a search for a step's saddles with the learned potential PET-MAD (161 atoms): 3,503 s on 16 vCPUs (AMD EPYC).", "rev-vdW-DF2 search for a saddle and its ends in our DFT code, with the learned potential PET-MAD choosing the steps, 2 runs (161 atoms): 1,018 to 3,660 s each on 16 vCPUs (AMD EPYC).", "rev-vdW-DF2 relaxation of a slab in our DFT code (112 atoms): 59 s on 16 vCPUs (Intel Xeon).", "rev-vdW-DF2 single point on a slab in our DFT code, with a search for lower electronic states, 3 runs (112 to 161 atoms): 66 to 2,052 s each on 16 vCPUs (AMD EPYC, Intel Xeon).", "r²SCAN+rVV10 single point on a slab in our DFT code, with a search for lower electronic states, 2 runs (112 to 161 atoms): 235 to 669 s each on 16 vCPUs (AMD EPYC, Intel Xeon).", "optB88-vdW single point on a slab in our DFT code, with a search for lower electronic states, 2 runs (112 to 161 atoms): 145 to 407 s each on 16 vCPUs (Intel Xeon).", "RPBE single point on a slab in our DFT code, with a search for lower electronic states, 2 runs (112 to 161 atoms): 84 to 271 s each on 16 vCPUs (Intel Xeon).", "searches for saddles and their ends with a learned potential, and not DFT (161 atoms): 20 s on one shared H100.", "rev-vdW-DF2 force constants of an adsorbate by finite differences in our DFT code, 9 runs (161 atoms): 787 to 1,819 s each on 16 vCPUs (AMD EPYC, Intel Xeon)."]}